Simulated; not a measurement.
{"formula": "Mg3SnN", "space_group": "Pm-3m", "property": "optical response and colour of a metal", "method": {"name": "r²SCAN", "program": "dft", "known_error": "In our tests on 21 metals, its reflectance near 633 nm missed the measured one by 4 percentage points in the median, but by 19 to 28 in copper, TiN and AuAl₂, and in an earlier test by 38 in VN."}, "notes": ["The spectrum is that of independent particles, without local fields or spin–orbit coupling. The free electrons' damping isn't calculated, but taken as 0.1 eV. The transitions between bands are smeared by 0.1 eV, and their lifetimes, which would smooth peaks and dips, are left out.", "A reflectance is a flat surface's at normal incidence, and the colour is that of its mirror reflection in daylight. They and ε are means over polarisations. The film is free-standing and has that mean ε, and the sunlight is AM1.5G. The sphere is far smaller than the wavelength, and a value for a range is a mean over photon energy. The dip is the lowest clear local minimum from 390 to 750 nm, and its place is only rough.", "The lowest plasmon is taken as the first energy at which ε₁ rises through zero with an ε₂ under 2, or under 5 if that zero is sharp. The strongest peak of energy loss can lie far higher. Over 8 eV ε₁ often grazes zero, so the plasmon can be many eV wide, and another zero could have counted. Its energy hasn't been tested against measurement."], "structure": {"cell": {"a": 4.359}, "sites": [["Mg", "3c", 0, 0.5, 0.5], ["Sn", "1a", 0, 0, 0], ["N", "1b", 0.5, 0.5, 0.5]], "relaxed_in": "r²SCAN", "starting_structure": "a calculated one from the Alexandria database"}, "values": {"unscreened_plasma_energy_of_free_electrons_eV": 4.47, "lowest_plasmon_eV": 13.83, "interband_onset_eV": null, "reflectance_percent": {"450 nm": 32, "550 nm": 27, "633 nm": 20, "650 nm": 22}, "permittivity_at_633_nm": {"ε1": 1.6, "ε2": 3.7}, "dip_in_reflectance": {"wavelength_nm": 630, "reflectance_percent": 20}, "interband_ε2": {"0.5 eV": 35, "0.75 eV": 27, "1 eV": 22, "1.25 eV": 15, "1.5 eV": 4.6, "2 eV": 3.6, "3 eV": 9.4, "5 eV": 11}, "colour_CIELAB": {"L*": 58, "a*": -4, "b*": -9, "C*": 10}, "sunlight_absorbed_by_an_opaque_piece_percent": 48, "daylight_through_a_10_nm_film_percent": 57, "absorption_of_a_small_sphere_in_water_um2_per_um3": {"400 to 700 nm": 18, "700 to 1350 nm": 15}, "mean_interband_ε2_from_800_to_2500_nm": 20}, "ground_state": {"method": "r²SCAN", "program": "dft", "energy_above_hull_meV_per_atom": 91, "magnetic_order": "none"}, "notes_on_the_results": {"notes": ["The mean ε₁ first rises through zero at 1.87 eV, but with an ε₂ of 3.6 that is too damped to count as a plasmon. With such a loss a zero counts only if its width is under a fifth of its energy, and this one's width is 0.39 eV. The lowest zero that is sharp, or has little loss, is the plasmon at 13.83 eV.", "Up to 8 eV, the mean ε₂ of the transitions between bands has local peaks of 11 at 3.3 eV, 13 at 4.4 eV and 4.1 at 6.9 eV. It is already over 1 at 0.3 eV, the lowest energy that is looked at, so no onset is given. A clear window, in which it stays under 1 just above the plasmon, is looked for only where the plasmon lies under 5 eV.", "Between 0.5 and 5 eV, a small sphere of it in water absorbs with its most prominent peak at 1.71 eV, where its cross-section for each volume is 49 μm² per μm³ and ε is −3.1 + 3.7i. The sphere's plasmon needs ε₁ near −3.5 and a small ε₂."]}, "run_times": {"this_property": ["r²SCAN single point with independent-particle optics (5 atoms, 686 k-points, 51 bands, k·p interpolation between the k-points): 19 s on 4 vCPUs (AMD EPYC)."]}}